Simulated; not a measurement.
{"formula": "Sr2CaZn9", "space_group": "R-3m", "property": "Bader charges", "method": {"name": "r²SCAN, with Bader's analysis of the density", "program": "our DFT code", "known_error": "In our tests on over 100 crystals, our DFT code's and VASP's mean charges of an element differed by 0.01 e in the median, and by about 0.3 e at most, in perchlorates, where our DFT code's match a calculation with all the electrons."}, "notes": ["Sites are numbered by element in the order of the structure's list, and are given only where an element's atoms differ by 0.05 e or more.", "A Bader charge is not an oxidation state: in a salt it's usually smaller, and in an alloy it also counts how the atoms share the space.", "Our own script averages the atoms' charges, and gives any maximum of the density on a bond between two like atoms of a non-metal or metalloid to those atoms.", "Electrons between the atoms, as in an electride, count as an atom's unless the density has a maximum there."], "values": {"mean_charges_e": {"Sr": 1.24, "Ca": 1.37, "Zn": -0.43}, "charges_of_unlike_sites_e": {"Zn1": -0.6, "Zn2": -0.25, "Zn3": -0.46}, "mean_basin_volumes_Å3": {"Sr": 19.0, "Ca": 15.1, "Zn": 20.3}}, "structure": {"cell": {"a": 5.584, "c": 26.195}, "sites": [["Sr", "6c", 0, 0, 0.1423], ["Ca", "3a", 0, 0, 0], ["Zn", "3b", 0, 0, 0.5], ["Zn", "6c", 0, 0, 0.3344], ["Zn", "18h", 0.1655, 0.8345, 0.2545]], "relaxed_in": "r²SCAN", "starting_structure": "a calculated one from the Alexandria database"}, "ground_state": {"method": "r²SCAN", "program": "our DFT code", "energy_above_hull_meV_per_atom": 69, "magnetic_order": "none"}, "run_times": {"this_property": ["Our DFT code, r²SCAN single point with Bader charges (12 atoms, 392 k-points): 31 s on 4 vCPUs (AMD EPYC)."]}}